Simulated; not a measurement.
{"property": "capture of carriers at a defect's level", "host": "wurtzite AlN", "formula": "AlN", "space_group": "P6_3mc", "defect": "B on a site of Al next to a vacancy of Al", "symbol": "B_Al–v_Al", "level": "(+2/+1)", "method": "Every value is calculated by DFT, and not measured, in our plane-wave PAW DFT code. Each is under its method's name: the screened hybrid HSE06; DD-r²SCAN, which is r²SCAN with a share of 1/ε∞ = 0.236 of unscreened exact exchange; the middle-range hybrid HISS; or plain r²SCAN, whose gap is too narrow. The cell has 160 sites, on r²SCAN's lattice, with one mean-value k-point and smooth cutoffs centred on 480 eV (HSE06 and HISS) and 510 eV (DD-r²SCAN and r²SCAN). Each charge's start came from a search of many sites, shapes and spins in r²SCAN and HSE06, on an earlier build. HSE06 relaxed those starts. To find two states that a downhill path joins, one charge's structure is then given the other charge and relaxed. Each method relaxed both states at those spins, and followed each along the line through the minima, with closed shells kept unpolarised. Lower electronic states were searched for at both minima's structures, and not at the other points. The points take a looser SCF tolerance than the default, which moved a test's energy by under 0.2 meV. Where the carrier leaves its orbital on the defect, the difference of the two curves is extended as a straight line. Levels have Kumagai and Oba's correction (Phys. Rev. B 89, 195205), and count from that method's own band edges. The ions beyond the cell are added, as a second vibration that a point charge displaces, to the relaxation energies, Huang–Rhys factors, light, barriers and cross-sections. Cross-sections follow Alkauskas, Yan and Van de Walle (Phys. Rev. B 90, 075202), on each method's anharmonic curves. All take HSE06's electron–phonon coupling with the bands within 26 meV of the edge, uncorrected for the cell's charge, and a point charge's Sommerfeld factor at HSE06's harmonic mean mass. That analysis is by our own code. There is no spin–orbit coupling, dispersion term, vibrational entropy or narrowing of the gap by vibrations.", "lab_check": {"result": "This kind missed most of the marks that were set before it was compared with measurements. Only its levels passed. The figures are HSE06's, mostly for Si, Ge and GaN, and no gate oxide or silicon nitride was checked.", "levels": "Passed in HSE06 and DD-r²SCAN, and missed in the other two. 55 of 57 were found, and missed by 0.13 eV on average (10% of the gap), and by up to 0.67. DD-r²SCAN's missed by 0.13, HISS's by 0.18 and r²SCAN's by 0.28. Differences within a host missed by 0.14 eV, which is 90% of their mean size, though those over 0.2 eV had the right sign in 93% of pairs. The only three in oxides (Ga₂O₃ and ZnO) were all about 0.4 eV too shallow (34 to 71% of their depth). HSE06's gaps of GaN and AlN are 8% too narrow, and the other hybrids' 5 to 16% too wide. Oxides' gaps may be further off.", "relaxation_energies": "Missed. 20 were too large by 0.17 eV on average (53% of the measured mean), as an offset and not a factor, and the other hybrids' were larger still. In GaN about 0.07 eV of that comes from how the measured ones are defined. Changes within a host were good to 28%, and those over 0.1 eV had the right sign in 96% of pairs. Ten phonon energies were 37% too low, largely as they leave out the ions beyond the cell.", "light": "Missed. All 16 energies were too low, by 0.45 eV on average (17%; DD-r²SCAN's missed by 12% and HISS's by 11%) and by up to 1.3 in ZnO, though changes over 0.2 eV within a host all had the right sign. Ten widths in GaN were within 11% on average, but their order was unreliable.", "cross_sections": "Missed badly. 30 of 44 got a value. The 16 that release under three times their relaxation energy were off by a median factor of 10, and by up to 10⁵. The other 14 were off by a median factor of about 6,000, and by up to 10¹⁰ or more, nearly all too low, as were all 7 at attractive centres.", "barriers": "Missed. The cross-sections' own had a value for only 11, which missed by 0.02 eV on average, or as much as their size. Of the 16 classical barriers on the curves, 8 were under 0.1 eV, and the rest were 0.12 to 2.3 eV. So a high barrier or a small cross-section here doesn't show that the real capture is slow."}, "known_error": "A random sample, of 69 levels of 25 defects, was repeated in HSE06 in a cell about twice as large, at one k-point. In gaps over 2 eV the levels moved by 0.3% of the gap on average, the relaxation energies by 1.5% of their mean and the barriers by 5% of theirs. In narrower gaps those were 1.3%, 7% and 27%, the last mostly in a few cases. Cross-sections typically moved under twofold, but at worst by over 10⁵ (in Ge). By the later, fuller set of those repeats, about one in nine distances between the minima, and one in seven Huang–Rhys factors, moved by 10% or more. Searching 26 crossings in all coordinates changed their barriers by about 20% of their mean, and lowered 5 by over 0.1 eV. In a small cell, VASP's HSE06 repeated 172 sums of the two relaxation energies to 0.3% of their mean in the wider gaps, and to 0.5% in the narrower. In one more it ended in another electronic state, and was 55% higher. A barrier that rests on an extended curve is rough. Searching 61 defects again, with three times the random moves, found a lower state at 7 of their 183 stable charges (4%).", "definitions": "Q is the mass-weighted distance along the straight line from the higher charge's minimum (x = 0) to the lower's (x = 1). A charge's relaxation energy is its energy at the other's structure above its own minimum. Its phonon energy is from the cell's curvature along Q about that minimum, and its Huang–Rhys factor counts the phonons in its relaxation. A barrier on the curves is the least classical energy at which the two states meet, with the carrier at its band's edge. Tunnelling or a crossing off the line can make a real activation energy far lower, and a repulsive centre's field adds to it. Marcus's is (released − λ)²/4λ, for the mean relaxation energy λ, where the two are within twofold. A capture is inverted if it releases more than the final charge's relaxation energy. Light's energies are vertical ones, between the level and that band's edge. They're given where they lie in the gap and both charges keep the carrier on the defect, and don't show that it glows. A width is at half height, for a Gaussian. It takes one vibration along the line for all those in the cell, and so is narrower than they would give wherever soft and stiff ones both take part. A cross-section is for direct capture by many phonons alone, into one final structure, and is the coefficient over √(3kT/m), with the density-of-states mass. It leaves out capture through excited or hydrogen-like states, other vibrations, Auger capture and light, so a real one can be far larger. The carrier is taken to be in its band, though many oxides trap holes by themselves. A host's atom between the sites, with an empty site beside it, has sometimes just swung aside by about 1 Å, with its bonds whole. A small v is a vacancy.", "notes_with_values_in_HSE06_unless_they_name_another_method": ["Some of these results are doubtful; see the notes after them."], "band_gap_eV": {"HSE06": 5.59, "DD-r²SCAN": 6.65, "HISS": 6.62, "r²SCAN": 4.91}, "level_above_valence_band_eV": {"HSE06": 1.24, "DD-r²SCAN": 1.78, "HISS": 1.72, "r²SCAN": 0.77}, "distance_between_the_minima_u½Å": {"HSE06": 1.14, "DD-r²SCAN": 1.22, "HISS": 1.26, "r²SCAN": 0.92}, "longest_move_of_an_atom_Å": {"HSE06": 0.1, "DD-r²SCAN": 0.11, "HISS": 0.12, "r²SCAN": 0.07}, "part_of_each_relaxation_energy_from_ions_beyond_the_cell_eV": 0.2, "states": [{"charge": 2, "net_spin_μB": 3, "structure_in_HSE06": "One N lies 0.96 Å from a 4-fold site of Al, with 1 N at 1.42 Å and 1 B at 1.48 Å. One B lies 0.52 Å from a 4-fold site of Al, with 3 N at 1.47 to 1.48 Å. A 4-fold site of N is empty, 1.60 Å from the N and 2.20 Å from the B. A 4-fold site of Al is empty, 3.28 Å from the N and 3.11 Å from the B. The two empty sites are 1.89 Å apart. Those two atoms are 1.48 Å apart.", "relaxation_energy_eV": {"HSE06": 0.62, "DD-r²SCAN": 0.74, "HISS": 0.84, "r²SCAN": 0.53}, "phonon_energy_meV": {"HSE06": 54, "DD-r²SCAN": 57, "HISS": 59, "r²SCAN": 56}, "Huang_Rhys_factor": {"HSE06": 9.6, "DD-r²SCAN": 11.0, "HISS": 13.0, "r²SCAN": 7.6}}, {"charge": 1, "net_spin_μB": 2, "structure_in_HSE06": "One N lies 0.96 Å from a 4-fold site of Al, with 1 N at 1.42 Å and 1 B at 1.48 Å. One B lies 0.53 Å from a 4-fold site of Al, with 3 N at 1.47 to 1.48 Å. A 4-fold site of N is empty, 1.59 Å from the N and 2.19 Å from the B. A 4-fold site of Al is empty, 3.28 Å from the N and 3.10 Å from the B. The two empty sites are 1.89 Å apart. Those two atoms are 1.48 Å apart.", "relaxation_energy_eV": {"HSE06": 0.63, "DD-r²SCAN": 0.8, "HISS": 0.89, "r²SCAN": 0.5}, "phonon_energy_meV": {"HSE06": 59, "DD-r²SCAN": 61, "HISS": 62, "r²SCAN": 61}, "Huang_Rhys_factor": {"HSE06": 9.1, "DD-r²SCAN": 12.0, "HISS": 13.0, "r²SCAN": 6.6}}], "electron_capture": {"reaction": "B_Al–v_Al(+2) + e⁻ → B_Al–v_Al(+1)", "centre": "attractive", "energy_released_eV": {"HSE06": 4.36, "DD-r²SCAN": 4.86, "HISS": 4.9, "r²SCAN": 4.14}, "barrier_rests_on_an_extended_curve_in": "HSE06, DD-r²SCAN, HISS and r²SCAN", "barrier_on_the_curves_eV": {"HSE06": "over 2.5", "DD-r²SCAN": "over 2.5", "HISS": "over 2.5", "r²SCAN": "over 2.5"}, "Marcus's_barrier_eV": {"HSE06": "over 2.5", "DD-r²SCAN": "over 2.5", "HISS": "over 2.5", "r²SCAN": "over 2.5"}, "emitted_light_eV": {"HSE06": 3.73, "DD-r²SCAN": 4.06, "HISS": 4.01, "r²SCAN": 3.64}, "its_width_at_0_K_eV": {"DD-r²SCAN": 0.51, "HISS": 0.58, "r²SCAN": 0.43}, "absorbed_light_that_frees_the_carrier_eV": {"HSE06": 4.98, "DD-r²SCAN": 5.6, "HISS": 5.73, "r²SCAN": 4.67}, "doubts_on_the_cross_section": "In HSE06 the capture releases over three times its relaxation energy, where one vibration gives far too little, and other routes usually take over. An attractive centre often captures much faster through its hydrogen-like states.", "direct_multiphonon_cross_section_at_300_K_cm²": {"HSE06": "under 1e-24", "DD-r²SCAN": "under 1e-24", "HISS": "under 1e-24", "r²SCAN": "under 1e-24"}, "in_HSE06": {"coupling_eV_per_u½Å": 0.006, "coupling_taken_at": "B_Al–v_Al(+1)", "Sommerfeld_factor_at_300_K": 22.0}}, "hole_capture": {"reaction": "B_Al–v_Al(+1) + h⁺ → B_Al–v_Al(+2)", "centre": "repulsive", "energy_released_eV": {"HSE06": 1.24, "DD-r²SCAN": 1.78, "HISS": 1.72, "r²SCAN": 0.77}, "barrier_rests_on_an_extended_curve_in": "DD-r²SCAN and HISS", "barrier_on_the_curves_eV": {"DD-r²SCAN": "0.5 to 0.9, by where the extension begins", "r²SCAN": 0.03}, "Marcus's_barrier_eV": {"HSE06": 0.15, "DD-r²SCAN": 0.33, "HISS": 0.21, "r²SCAN": 0.03}, "emitted_light_eV": {"HSE06": 0.61, "DD-r²SCAN": 1.05, "HISS": 0.88, "r²SCAN": 0.24}, "its_width_at_0_K_eV": {"HSE06": 0.47, "DD-r²SCAN": 0.48, "HISS": 0.52}, "absorbed_light_that_frees_the_carrier_eV": {"HSE06": 1.87, "DD-r²SCAN": 2.59, "HISS": 2.61, "r²SCAN": 1.26}, "direct_multiphonon_cross_section_at_300_K_cm²": {"HSE06": 2e-20, "HISS": 4.7e-21}, "its_range_among_the_hybrids_in_decades": 0.6, "in_HSE06": {"coupling_eV_per_u½Å": 0.038, "coupling_taken_at": "B_Al–v_Al(+1)", "Sommerfeld_factor_at_300_K": 0.0011, "coefficient_at_300_K_cm³_per_s": 1.9e-13, "cross_section_cm²": {"150 K": 1.9e-21, "450 K": 7.9e-20}, "its_activation_energy_near_300_K_eV": 0.09}}, "agreement_between_methods": {"the_level_lies": {"in the gap's lower half": "HSE06, DD-r²SCAN, HISS and r²SCAN"}, "the_lower_barrier_on_the_curves_is": {"the hole's": "HSE06, HISS and r²SCAN"}, "the_electron's_capture_is": {"inverted": "HSE06, DD-r²SCAN, HISS and r²SCAN"}, "the_hole's_capture_is": {"inverted": "HSE06, DD-r²SCAN, HISS and r²SCAN"}, "range_of_λ_among_the_hybrids_as_percent_of_its_mean": 31}, "atoms_in_HSE06": {"orbital_that_takes_the_carrier": "By Löwdin's projections at x = 0.5 and one k-point, which can make like atoms differ, it has 52% on N6 (mostly p) and 25% on N5 (mostly p), and 3% on the half of the atoms that is furthest from the defect.", "bonds_and_near_distances_that_change_most_Å_from_+2_to_+1": ["N7–N5 3.333 → 3.426", "Al4–N6 1.884 → 1.800", "Al3–N6 1.860 → 1.793", "Al5–N6 1.872 → 1.805", "Al3–N4 1.933 → 1.976", "N5–N6 3.284 → 3.326", "N8–Al4 1.879 → 1.919", "N7–N6 3.462 → 3.424", "Al2–N9 2.344 → 2.382"], "columns": "atom | place at x = 0, in Å from the defect's middle | move to x = 1, in Å | moments at x = 0 and 1, in μB | Bader charges likewise", "nearest_atoms": ["N1 | -1.20 -0.54 -0.23 | 0.01 0.00 0.00 | 0.59 0.60 | -1.05 -1.05", "B1 | -1.13 0.75 0.49 | 0.01 0.01 0.00 | 0.03 0.03 | 2.27 2.27", "N2 | -2.58 -0.69 -0.49 | 0.00 0.00 0.00 | 0.16 0.16 | -1.49 -1.50", "N3 | -1.15 0.50 1.95 | 0.00 0.00 0.00 | 0.04 0.04 | -2.39 -2.39", "N4 | -1.15 2.00 -0.28 | -0.01 0.00 0.00 | 0.01 0.01 | -2.41 -2.41", "N5 | 1.95 0.36 2.15 | 0.00 -0.04 0.09 | 0.23 0.04 | -2.24 -2.39", "Al1 | 0.23 -2.45 0.18 | 0.00 0.01 0.01 | 0.01 0.01 | 2.45 2.45", "N6 | 1.95 2.34 -0.48 | 0.00 -0.07 0.01 | 0.66 0.03 | -1.82 -2.39", "N7 | 3.70 -0.65 -0.50 | 0.02 -0.02 -0.01 | 0.67 0.71 | -1.81 -1.77", "Al2 | 0.38 -0.56 -2.94 | 0.01 0.01 0.02 | 0.01 0.01 | 2.46 2.46", "Al3 | 0.39 3.05 0.24 | 0.08 -0.03 -0.04 | 0.03 0.00 | 2.48 2.48", "Al4 | 1.95 2.13 -2.35 | 0.00 0.01 0.09 | 0.03 0.00 | 2.49 2.48", "N8 | 1.95 0.35 -2.94 | 0.00 0.01 -0.01 | 0.01 0.01 | -2.48 -2.48", "Al5 | 3.55 3.04 0.20 | -0.08 -0.03 -0.04 | 0.03 0.00 | 2.49 2.48", "N9 | 0.39 -0.55 -5.29 | 0.00 0.00 -0.01 | 0.00 0.00 | -2.50 -2.50"]}, "curves_in_HSE06": {"columns": "x | Q in u½Å | the cell's energy in eV above its own minimum, of B_Al–v_Al(+2) | of B_Al–v_Al(+1). Brackets mark a point that the curve leaves out, as one charge's electrons are changing their state there or before it, and a dash one that wasn't obtained.", "points": ["-2.39 | -2.72 | 2.589 | –", "-1.74 | -1.98 | 1.393 | –", "-1.14 | -1.29 | 0.599 | (1.288)", "-0.56 | -0.64 | 0.145 | (0.742)", "0.00 | 0.00 | 0.000 | (0.432)", "0.25 | 0.28 | 0.028 | 0.276", "0.50 | 0.57 | 0.111 | 0.130", "0.75 | 0.85 | 0.244 | 0.033", "1.00 | 1.14 | 0.424 | 0.000", "1.52 | 1.72 | 0.932 | 0.149", "2.03 | 2.31 | 1.648 | 0.608", "2.55 | 2.90 | (2.641) | 1.407", "3.09 | 3.51 | – | 2.607"]}, "host_crystal": {"primitive_cell_Å": ["3.1071 0.0000 0.0000", "-1.5536 2.6908 0.0000", "0.0000 0.0000 4.9789"], "supercell_matrix": [[-4, 0, 0], [1, -2, 2], [2, 5, 0]], "nearest_image_Å": 12.4, "means_over_directions_in_r²SCAN": {"optical_permittivity": 4.24, "static_permittivity": 8.23, "mean_longitudinal_optical_phonon_meV": 113}, "masses_of_one_band_and_valley_in_HSE06": {"electron": {"density_of_states": 0.3, "harmonic_mean": 0.3}, "hole": {"density_of_states": 1.6, "harmonic_mean": 0.64}}}, "notes_on_the_results": {"notes_with_values_in_HSE06_unless_they_name_another_method": ["B_Al–v_Al(+2) is never the lowest charge (a negative U), by at least 0.08 eV: +3 and +1 are equal at 0.24 eV from the valence band's edge.", "The search for starts, in HSE06 or r²SCAN, met a state well under its own lowest B_Al–v_Al(+2), at this charge or another, in which the host had rearranged further or another defect had formed. That state wasn't taken as a start.", "In the search for starts B_Al–v_Al(+2) had another spin within 0.1 eV, so its spin is undecided.", "This B_Al–v_Al(+1) lies 1.08 eV above the lowest that was found at that charge, which has a net spin of 0 μB against this one's 2. The level between the two charges' lowest states is at 0.16 eV from the valence band's edge.", "One carrier changes the net spin by only 1 μB, so no single capture joins the two charges' lowest states.", "In HSE06 the carrier changes its orbital on the defect between the minima. The curves keep to one orbital, so barriers beyond that change are less sure.", "In DD-r²SCAN the carrier moves to other atoms on the way to the valence band, and the curves follow it. Its first orbital might give a lower barrier."]}, "run_times": ["HSE06 relaxation and search for lower electronic states in our DFT code, 4 runs (159 atoms): 19 to 32 s each on one H100.", "HSE06 in our DFT code: both charges' relaxations, the points of both curves, and the searches for lower electronic states (159 atoms): 133 s on one H100.", "HSE06 relaxation of the perfect supercell, and band edges in the primitive cell, in our DFT code (160 atoms): 16 s on one H200.", "HSE06 electron–phonon couplings with the band edges in our DFT code (159 atoms): 106 s on one H100.", "DD-r²SCAN in our DFT code: both charges' relaxations, the points of both curves, and the searches for lower electronic states (159 atoms): 175 s on one H100.", "DD-r²SCAN relaxation of the perfect supercell, and band edges in the primitive cell, in our DFT code (160 atoms): 17 s on one H200.", "HISS in our DFT code: both charges' relaxations, the points of both curves, and the searches for lower electronic states (159 atoms): 257 s on one H100.", "HISS relaxation of the perfect supercell, and band edges in the primitive cell, in our DFT code (160 atoms): 34 s on one H200.", "r²SCAN in our DFT code: both charges' relaxations, the points of both curves, and the searches for lower electronic states (159 atoms): 908 s on 32 vCPUs (Intel Xeon Platinum 8488C).", "r²SCAN relaxation of the perfect supercell, and band edges in the primitive cell, in our DFT code (160 atoms): 12 s on one H200."]}